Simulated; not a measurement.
{"formula": "Fe2Pt", "space_group": "Fd-3m", "property": "Bader charges", "method": {"name": "r²SCAN, with Bader's analysis of the density", "program": "our DFT code", "known_error": "In our tests on over 100 crystals, our DFT code's and VASP's mean charges of an element differed by 0.01 e in the median, and by about 0.3 e at most, in perchlorates, where our DFT code's match a calculation with all the electrons."}, "notes": ["A Bader charge is not an oxidation state: in a salt it's usually smaller, and in an alloy it also counts how the atoms share the space.", "Our own script averages the atoms' charges, and gives any maximum of the density on a bond between two like atoms of a non-metal or metalloid to those atoms.", "Electrons between the atoms, as in an electride, count as an atom's unless the density has a maximum there.", "The values leave out spin–orbit coupling.", "The remaining notes are on the crystal's structure and ground state.", "r²SCAN puts the magnetic metals Cr, Fe and Co too low in energy beside many of their compounds, so one that has been made can seem unstable, most of all where that element is among its competing phases.", "r²SCAN can give a metal moments that are too large, or that the real one lacks, and can choose the wrong order."], "values": {"mean_charges_e": {"Fe": 0.37, "Pt": -0.74}, "mean_basin_volumes_Å3": {"Fe": 10.2, "Pt": 18.4}}, "structure": {"origin_choice": 2, "cell": {"a": 6.776}, "sites": [["Fe", "16c", 0, 0, 0], ["Pt", "8b", 0.375, 0.375, 0.375]], "relaxed_in": "r²SCAN", "starting_structure": "a calculated one from the Open Quantum Materials Database"}, "ground_state": {"method": "r²SCAN", "program": "our DFT code", "energy_above_hull_meV_per_atom": 90, "magnetic_order": "ferromagnetic"}, "notes_on_the_results": {"notes": ["The remaining notes are on the crystal's structure and ground state.", "Another structure of this formula, one from Alexandria in space group I4_1/amd, lies 55 meV per atom below the crystal."]}, "run_times": {"this_property": ["Our DFT code, r²SCAN single point with Bader charges (6 atoms, 11×11×11 k-mesh, spin-polarised): 32 s on 4 vCPUs (AMD EPYC)."]}}